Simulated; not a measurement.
{"formula": "SrPb2GeTe4", "space_group": "P2/m", "property": "refractive index and optical absorption", "method": {"name": "r²SCAN+rVV10 by independent particles, moved to HSE06's gap, without excitons, local fields, phonons or spin–orbit coupling", "program": "dft", "known_error": "In our test on PbTe, whose gap spin–orbit coupling nearly closes, this method falsely made it a solar cell of 28% efficiency."}, "notes": ["The onsets share the error of HSE06's gap. In our tests on 56 compounds of Tl, Pb or Bi, HSE06 without spin–orbit coupling missed the measured gap by 0.5 eV on average, and was usually too wide.", "Coordinates of k are in the reciprocal axes of the conventional cell.", "The remaining notes are on the crystal's structure and ground state.", "The ground state's two gaps alone don't show whether spin–orbit coupling has inverted the bands.", "Without spin–orbit coupling, the gap in r²SCAN+rVV10 of a compound of Pb, Bi or Po can be far wider than the real one, as it is in PbTe and Bi₂Te₃.", "With spin–orbit coupling a gap in r²SCAN+rVV10 is usually too narrow, unless the bands are inverted, so it needn't be nearer the real one than the gap without."], "caution": "Some of these results are doubtful; see the notes after them.", "values": {"refractive_index_at_long_wavelengths": 4.19, "electronic_permittivity": 17.5, "refractive_index_at_589_nm": 5.8, "refractive_index_at_589_nm_by_polarisation": {"at 26° from c": 5.34, "at 45° from a": 5.96, "along b": 6.12}, "birefringence_at_long_wavelengths": 0.102, "birefringence_at_589_nm": 0.783, "abbe_number": null, "onset_of_direct_absorption_at_1_per_μm_eV": 1.38, "onset_above_band_gap_eV": 0.36, "onset_of_direct_absorption_at_10_per_μm_eV": 1.66, "direct_absorption_at_589_nm_per_μm": 68, "efficiency_of_an_ideal_solar_cell_0.5_μm_thick_by_direct_absorption_percent": 22.7}, "structure": {"cell": {"a": 7.857, "b": 4.526, "c": 7.897, "beta": 109.34}, "sites": [["Sr", "1a", 0, 0, 0], ["Pb", "1e", 0.5, 0.5, 0], ["Pb", "1g", 0.5, 0, 0.5], ["Ge", "1f", 0, 0.5, 0.5], ["Te", "2m", 0.2348, 0, 0.7308], ["Te", "2n", 0.2442, 0.5, 0.2625]], "relaxed_in": "r²SCAN+rVV10", "starting_structure": "a calculated one from the Alexandria database"}, "ground_state": {"method": "r²SCAN+rVV10", "program": "dft", "energy_above_hull_meV_per_atom": 73, "magnetic_order": "none"}, "notes_on_the_results": {"notes": ["Spin–orbit coupling takes much of HSE06's gap, so this spectrum, which lacks it, may be far from the real one.", "Every transition is moved up by 0.19 eV, which makes the least direct gap 1.23 eV, as in HSE06. The band gap in HSE06 is 1.02 eV, and without phonons nothing is absorbed between the two.", "The transition across r²SCAN+rVV10's least direct gap, at the zone-boundary point k = (0.5, 0.5, −0.5), is allowed: its Kane energy 2|p|²/m is 1.59 eV, as a mean over polarisations. Another strong transition lies only 0.15 eV higher, and isn't counted.", "The polarisations' onsets lie close together: their spread, from where one reaches 1 per μm to where all do, is 0.03 eV.", "Up to 8 eV, the mean ε₂, smoothed by 0.1 eV, has a peak of 37 at 2.2 eV.", "Light of 589 nm lies above the direct gap, so the index there is the real part of a complex one, which we haven't tested and which can change fast with the wavelength. The mean index doesn't rise from 656 nm to 486, where it is 6.56 and 3.84, so it has no Abbe number.", "Sunlight (AM1.5G) offers 47.0 mA/cm² above the band gap of 1.02 eV, of which a film 500 nm thick on a mirror, with no reflection at its front, absorbs 34.0 by direct transitions. With only the radiative loss of a perfect absorber with that gap, a film's efficiency would be 22.7%.", "Spin–orbit coupling, which is left out, narrows the least direct gap by 0.65 eV, and may move the onsets by as much. A solar cell's efficiency could be far from this one."]}, "run_times": {"this_property": ["HSE06 single point with band energies (8 atoms, 54 k-points, bands at 8 k-points): 28 s on 16 vCPUs (Intel Xeon).", "r²SCAN+rVV10 single point with independent-particle optics (8 atoms, 120 k-points, 60-point k-mesh for the optics, 109 bands, k·p interpolation between the k-points): 28 s on 4 vCPUs (AMD EPYC).", "r²SCAN+rVV10 single point with independent-particle optics (8 atoms, 120 k-points, 1 k-point for the optics, 19 empty bands): 17 s on 4 vCPUs (AMD EPYC).", "Together these used 10 vCPU-minutes."]}}